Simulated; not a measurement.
{"formula": "CrPd9Te2", "space_group": "P4/mmm", "property": "Bader charges", "method": {"name": "r²SCAN, with Bader's analysis of the density", "program": "our DFT code", "known_error": "In our tests on over 100 crystals, our DFT code's and VASP's mean charges of an element differed by 0.01 e in the median, and by about 0.3 e at most, in perchlorates, where our DFT code's match a calculation with all the electrons."}, "notes": ["Sites are numbered by element in the order of the structure's list, and are given only where an element's atoms differ by 0.05 e or more.", "A Bader charge is not an oxidation state: in a salt it's usually smaller, and in an alloy it also counts how the atoms share the space.", "Our own script averages the atoms' charges, and gives any maximum of the density on a bond between two like atoms of a non-metal or metalloid to those atoms.", "Electrons between the atoms, as in an electride, count as an atom's unless the density has a maximum there.", "The values leave out spin–orbit coupling.", "The remaining notes are on the crystal's structure and ground state.", "r²SCAN can give a metal moments that are too large, or that the real one lacks, and can choose the wrong order."], "values": {"mean_charges_e": {"Cr": 0.97, "Pd": -0.19, "Te": 0.36}, "charges_of_unlike_sites_e": {"Pd1": -0.31, "Pd2": -0.1, "Pd3": -0.11, "Pd4": -0.24}, "mean_basin_volumes_Å3": {"Cr": 11.2, "Pd": 16.0, "Te": 18.8}}, "structure": {"cell": {"a": 4.013, "c": 11.98}, "sites": [["Cr", "1a", 0, 0, 0], ["Pd", "1c", 0.5, 0.5, 0], ["Pd", "2e", 0, 0.5, 0.5], ["Pd", "2h", 0.5, 0.5, 0.3344], ["Pd", "4i", 0, 0.5, 0.1592], ["Te", "2g", 0, 0, 0.3216]], "relaxed_in": "r²SCAN", "starting_structure": "a calculated one from the Alexandria database"}, "ground_state": {"method": "r²SCAN", "program": "our DFT code", "energy_above_hull_meV_per_atom": 75, "magnetic_order": "antiferromagnetic"}, "run_times": {"this_property": ["Our DFT code, r²SCAN single point with Bader charges (24 atoms, 243 k-points, spin-polarised): 2.0 min on 16 vCPUs (Intel Xeon)."]}}